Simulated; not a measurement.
{"formula": "Ba2LaBiO6", "space_group": "C2/m", "property": "point defect", "of": {"defect": "K on Ba's site"}, "method": {"name": "HSE06 supercell at one k-point, with the atoms held where r²SCAN left them after a search in PBEsol, and corrected for its size", "program": "VASP 6.6.1, with our DFT code for the band gap and the permittivities, and pydefect 0.10.1 for the correction", "known_error": "Only two deep acceptors' levels were checked, which were 0.06 and 0.13 eV deeper than measured; it binds localised holes less deeply than our study in r²SCAN, by up to 2 eV in the widest gaps."}, "notes": ["Charges from +3 to −1 were calculated, in a supercell of 60 atoms whose images lie 10.7 Å apart. There, at one mean-value k-point, away from Γ, VASP relaxed 13 defect structures with PBEsol, and then, with r²SCAN, the best at each charge that the defect held. A relaxation stops, often at its first step in the second functional, once it is predicted to gain under 4 meV more in the first or 8 meV in the second, and that gain is counted. One that runs out of steps may have up to 50 meV left. The size correction (after Kumagai and Oba) uses a static permittivity of 19 to 29 by axis.", "This K has no valence electron left to give once the defect's charge is −1, so at +1 the further holes are on the host's atoms, some of which may have formed a new bond. Only the nearest neighbours are listed, so longer bonds may be left out.", "In such a compound of Bi, HSE06's gap may be too wide as well as too narrow, and the levels' depths err with it.", "The remaining notes are on the crystal's structure and ground state.", "The gap in r²SCAN is typically 20 to 30% too narrow, by our tests."], "caution": "Some of these results are doubtful; see the notes after them.", "values": {"host_band_gap_eV": 3.5, "stable_charges": [2, 1, -1], "transition_levels": [{"charges": "+2/+1", "above_valence_band_eV": 0.66, "below_conduction_band_eV": 2.84}, {"charges": "+1/-1", "above_valence_band_eV": 0.88, "below_conduction_band_eV": 2.62}]}, "structure": {"cell": {"a": 10.715, "b": 6.205, "c": 6.27, "beta": 125.11}, "sites": [["Ba", "4i", 0.2475, 0, 0.739], ["La", "2a", 0, 0, 0], ["Bi", "2d", 0, 0.5, 0.5], ["O", "4i", 0.266, 0, 0.1887], ["O", "8j", 0.043, 0.2613, 0.3099]], "relaxed_in": "r²SCAN", "starting_structure": "a calculated one from the Materials Project"}, "ground_state": {"method": "r²SCAN", "program": "our DFT code", "energy_above_hull_meV_per_atom": 0, "magnetic_order": "none"}, "notes_on_the_results": {"notes": ["VASP then ran HSE06 on four of the defect's structures and on the perfect cell, with the atoms held. Those are the states that were stable in r²SCAN or might become so, and the hybrid hasn't tested any other charge. The valence-band top is the perfect cell's highest level, moved by r²SCAN's step from its k-point to the true top, and the gap of 3.5 eV is HSE06's by our DFT code. These values leave out spin–orbit coupling, which narrows the ground state's gap by 0.03 eV.", "As the Fermi level rises through the gap, the defect's charge goes from +2 to +1, then −1. (+2/+1) lies 0.66 eV above the valence-band top and 2.84 eV below the conduction-band bottom. (+1/−1) lies 0.88 eV above the valence-band top and 2.62 eV below the conduction-band bottom. It takes more than one electron at once (negative U), and there the charge 0 lies 0.33 eV higher.", "Counting from the valence-band top, the study from r²SCAN's energies, in the same gap, has (+2/0) unsettled at 0.70 eV; (0/−1) at 0.85 eV. That study's energy at a charge of 0 isn't plain r²SCAN's, whose self-interaction tends to spread a carrier. The trapped hole's energy is taken from its orbital, as calculated in the same structure without that carrier.", "At a charge of −1, it has 9 O at 2.83 to 3.41 Å, where Ba had 9 O at 2.71 to 3.36 Å. At a charge of +1, it has 7 O at 2.60 to 3.15 Å, where Ba had 7 O at 2.71 to 3.15 Å (of which 1 O is now 3.80 Å away), and lies 0.4 Å off the site, and one O atom has moved 1.7 Å off its site. At a charge of +2, with one unpaired electron and 90% of the atoms' spin on two O, it has 7 O at 2.61 to 3.06 Å, where Ba had 7 O at 2.71 to 3.15 Å (of which 1 O is now 3.89 Å away), and lies 0.5 Å off the site, and one O atom has moved 1.7 Å off its site.", "At a charge of +2, HSE06 leaves a force of 1.7 eV/Å, net of any in the perfect cell, on an atom, so that state might gain up to some tenths of an eV by relaxing. With self-interaction taken out, the study in r²SCAN traps a hole 0.85 eV from the valence-band top, at a charge of 0. Methods can differ by half an eV or more on such a carrier, even on one structure."]}, "run_times": {"this_property": ["Our DFT code, r²SCAN single point (10 atoms, 60 k-points): 8 s on 4 vCPUs (AMD EPYC).", "Our DFT code, HSE06 single point with band energies (10 atoms, 60 k-points, bands at 6 k-points): 86 s on 16 vCPUs (AMD EPYC).", "Our DFT code, r²SCAN single point with band energies (10 atoms, 5×5×5 k-mesh, bands at 4 k-points): 12 s on 4 vCPUs (AMD EPYC).", "Our DFT code, r²SCAN DFPT Γ-point phonons, permittivity and Born charges with their ground state (10 atoms, 96 k-points, further k-points of its own for the field's response): 30 s on 16 vCPUs (AMD EPYC).", "pydefect, finite-size charge corrections, 27 runs: 2 to 3 s each on 4 vCPUs, summing to 59 s.", "Its runs, timed or not, include those on the perfect crystal, and the semilocal search for the defect's structures."]}}